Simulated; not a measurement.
{"formula": "NaNiScF6", "space_group": "P-31c", "property": "band gap", "method": {"name": "HSE06, without phonons or spin–orbit coupling", "program": "dft", "known_error": "In our tests on 44 magnetic insulators of 3d metals, HSE06 missed the measured gap, mostly an edge of absorption, by 0.7 eV on average, and was usually too wide."}, "notes": ["HSE06's band edges were sought on its k-mesh, at points where the ground state's bands lie at or near their edges, and where its own levels pointed to a narrower gap. So a place that symmetry doesn't fix is usually taken from those bands, and is only rough.", "Excitations within a partly filled d shell can absorb light far below this gap.", "Coordinates of k are in the reciprocal axes of the conventional cell.", "The remaining notes are on the crystal's structure and ground state.", "r²SCAN+U can choose the wrong magnetic order, or give one to a crystal that really has none."], "caution": "The crystal's structure or ground state is in some doubt; see the notes after the results.", "values": {"band_gap_eV": 6.6, "gap_type": "direct", "valence_top_at": "near k = (0.58, −0.25, 0.4)", "conduction_bottom_at": "near k = (0.58, −0.25, 0.4)", "least_direct_gap_eV": 6.6, "sizes_of_the_largest_moments_within_atomic_spheres_μB": {"Ni": 1.76}}, "structure": {"cell": {"a": 5.323, "c": 9.6}, "sites": [["Na", "2b", 0, 0, 0], ["Ni", "2c", "1/3", "2/3", 0.25], ["Sc", "2d", "2/3", "1/3", 0.25], ["F", "12i", 0.0016, 0.3592, 0.1385]], "relaxed_in": "r²SCAN+U (U = 2.4 eV on Ni)", "starting_structure": "a calculated one from the Alexandria database"}, "ground_state": {"method": "r²SCAN+U", "program": "dft", "energy_above_hull_meV_per_atom": 35, "band_gap_eV": 5.49, "magnetic_order": "ferromagnetic", "kind_of_order_is_decided_in_this_method": false}, "notes_on_the_results": {"notes": ["Both edges belong to the minority spin.", "The conduction bands are as low at a point near k = (0.67, −0.33, 0.36), to within 0.01 eV.", "The remaining notes are on the crystal's structure and ground state.", "The magnetic order is undecided, since the lowest states are too close to rank with confidence."]}, "run_times": {"this_property": ["HSE06 single point with band energies (18 atoms, 32 k-points, bands at 3 k-points, spin-polarised): 58 s on 16 vCPUs (Intel Xeon)."]}}